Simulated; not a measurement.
{"material": "amorphous SiO₂/largely crystalline HfO₂ with an oxide layer of 50% Sn and 50% Te", "family": "dipole layers between amorphous silica and largely crystalline hafnia", "design": {"dopant": "Sn", "codopant": "Te", "share": 50}, "added_cations_1e14_per_cm2": {"Sn": 3.63, "Te": 3.63}, "method": "Learned potentials made this structure. NEP89 quenched the two films, and PET-MAD relaxed them, and then, with every mass set to 25 u, melted the middle of the stack at 5000 K, held it at 3200 K for 4.5 ps, cooled it to 1400 K in 9 ps and then to 100 K, and relaxed it. r²SCAN at 500 eV (PAW, Γ point, dipole correction) then relaxed it for up to 12 steps, towards 0.12 eV/Å. Atoms tagged 0 stayed where the potentials put them, and those tagged 2 moved as one body. The undoped stacks' and crystalline oxides' values were calculated beforehand in the DFT code, with the same PAW files. A threshold shift is the vacuum step of a blank, which is the same stack with a layer of HfO₂, less this stack's.", "check_against_measurements": "This method missed its check: for six elements, differences between mean shifts were 0.32 V off, where 0.25 was allowed and predicting no change gives 0.44. That supports a large change's direction, and not its size. The other quantities are unchecked. No measured shift was compared for Sn. No measured shift was compared for Te.", "limits": "There is no silicon channel, gate metal or fixed charge, and the layer was put at the interface by hand. The potentials have no explicit long-range electrostatics. PET-MAD's energies favour large dipoles more than r²SCAN's do, so it probably exaggerates differences between layers. The slab's free faces can set its gap. The melt's height is fixed by an assumed volume for each oxide, which the added thickness mostly repeats.", "note": "This is one small glass. Its step scatters from glass to glass by 0.6 to 1.2 V, depending on the layer, so only the mean of many is a prediction. A state's shares are as the DFT code divides it among the atoms, and another division would give other shares.", "zero_of_the_shifts": "The blank only adds HfO₂ to HfO₂, which should shift nothing, yet its vacuum step lies 0.26 ± 0.05 V from that of the stack with no layer, for an unknown cause. So the zero of these shifts is unsure by about that much, and those from the blank were mostly more negative than the measured ones.", "threshold_shift_of_all_cells_V": {"mean": -0.39, "standard_error": 0.078, "cells": 126, "mean_from_the_stack_with_no_layer": -0.134}, "r2SCAN": {"vacuum_step_hafnia_less_silica_eV": -1.767, "slab_gap_eV": 3.191, "highest_filled_state_shares": {"Si": 0.02, "O": 0.77, "Hf": 0.0, "Te": 0.2, "Sn": 0.01}, "lowest_empty_state_shares": {"Si": 0.01, "O": 0.47, "Hf": 0.02, "Te": 0.46, "Sn": 0.05}, "threshold_shift_V": -0.255, "largest_force_left_eV_per_angstrom": 0.06, "dopants": {"Sn": {"effective_coordination_number": 5.04, "oxygen_bond_angstrom": 2.035, "share_of_its_oxygens_on_Si": 0.39, "share_of_its_oxygens_on_Hf": 0.39}, "Te": {"effective_coordination_number": 3.14, "oxygen_bond_angstrom": 1.92, "share_of_its_oxygens_on_Si": 0.31, "share_of_its_oxygens_on_Hf": 0.31}}, "Si_O_Si_bridges": 42, "oxygens_on_one_Si": 12, "O_O_bonds": 0}, "structure_from_the_learned_potentials": {"cell_angstrom": [10.5, 10.5, 30.0], "elements": "Si O Si O Si O Si Si O O O Si O Si O O O Si O O O O Si O Si O O O O Si O O O O O O Si Si Si Si Si O O O O O Si O O O O O O O O O Si O O O Si Si O O O Si O Si O O Si Si O O Hf Hf O O Hf O Hf O O O O Hf Hf O Hf O Hf O O Hf O O O O O Hf O Hf O O O O Hf O O O O Hf O O Hf O O Hf Hf O O Hf O Hf Hf O Hf O O O Hf O O O Hf O O O O O O Hf Hf O O O O Te Sn O O O O Te Te O O O O Te O O O O O Sn Sn Sn", "tags": "010100001111110111111101100110010010111010000111100000100001010011010010121221122121122112221112211121211111221211112211122212121221221222121222111111111111111111111111", "positions_angstrom": [[3.743, 9.258, 7.542], [4.639, 4.091, 11.138], [0.996, 9.025, 6.7], [5.815, 8.053, 13.882], [5.669, 6.847, 7.708], [3.729, 0.395, 7.755], [1.188, 6.043, 6.381], [9.689, 3.949, 6.149], [6.848, 1.372, 20.706], [1.435, 7.476, 10.505], [9.776, 2.053, 14.27], [8.754, 1.457, 9.612], [7.754, 7.565, 11.222], [1.468, 3.816, 11.097], [6.398, 7.084, 9.133], [10.098, 5.855, 14.891], [4.156, 4.269, 13.758], [9.058, 2.178, 15.697], [0.415, 4.471, 10.072], [6.86, 10.387, 12.012], [8.516, 4.579, 12.894], [2.532, 2.786, 10.389], [3.985, 4.706, 6.502], [5.25, 1.272, 13.622], [0.642, 1.933, 13.43], [5.349, 4.508, 5.576], [6.988, 3.467, 7.41], [8.734, 2.882, 10.43], [0.619, 0.495, 12.744], [10.188, 5.199, 8.815], [9.614, 4.097, 7.777], [9.316, 0.38, 10.711], [8.946, 6.193, 9.1], [3.477, 3.138, 6.741], [0.656, 3.045, 12.277], [4.702, 2.614, 8.822], [3.89, 4.94, 12.312], [9.257, 5.953, 13.404], [4.179, 2.726, 10.356], [4.295, 1.884, 7.438], [7.89, 3.777, 11.547], [2.595, 9.152, 6.392], [4.532, 5.652, 7.752], [8.241, 4.316, 5.444], [0.747, 9.041, 8.311], [2.325, 4.943, 11.876], [0.762, 7.484, 11.993], [2.416, 4.364, 16.703], [8.496, 7.347, 13.831], [8.18, 1.117, 6.406], [0.695, 7.567, 6.034], [9.844, 1.242, 8.415], [0.072, 10.287, 6.212], [0.232, 5.026, 5.563], [1.452, 10.071, 10.5], [2.716, 5.594, 5.977], [6.854, 4.629, 6.258], [5.634, 1.477, 6.625], [7.288, 1.22, 8.817], [4.838, 1.446, 11.103], [9.772, 1.103, 6.764], [6.017, 1.274, 12.22], [5.046, 8.304, 7.205], [3.22, 8.6, 8.935], [7.258, 5.002, 10.687], [7.604, 6.476, 10.054], [6.85, 6.189, 6.768], [1.735, 8.768, 9.562], [0.929, 5.877, 7.992], [10.278, 2.436, 5.965], [0.121, 10.236, 11.418], [7.044, 1.832, 7.32], [3.766, 6.67, 15.236], [2.974, 2.967, 22.543], [5.39, 1.242, 19.226], [1.725, 6.459, 24.13], [5.828, 4.714, 24.554], [6.704, 4.706, 20.741], [2.608, 9.974, 20.237], [0.579, 4.71, 24.556], [1.726, 2.961, 24.13], [3.895, 10.045, 18.75], [8.223, 2.961, 22.544], [6.081, 9.953, 19.754], [3.933, 0.014, 15.632], [9.637, 8.209, 23.025], [6.975, 2.962, 24.13], [6.943, 7.812, 20.188], [2.694, 2.922, 20.358], [0.581, 8.21, 24.55], [4.388, 8.213, 23.025], [5.502, 9.963, 22.74], [4.001, 4.7, 20.895], [5.368, 4.671, 19.201], [4.301, 2.542, 15.948], [0.581, 1.212, 24.553], [8.222, 6.464, 22.543], [9.366, 1.148, 20.828], [1.507, 1.266, 20.491], [5.395, 8.318, 18.914], [3.022, 4.715, 24.502], [8.26, 6.248, 20.313], [0.251, 6.458, 22.74], [4.081, 2.976, 18.944], [4.06, 8.28, 20.862], [1.021, 10.081, 18.735], [7.858, 9.884, 20.554], [9.409, 8.332, 20.811], [0.253, 2.962, 22.739], [2.972, 9.961, 22.542], [5.646, 4.654, 16.945], [9.638, 4.71, 23.027], [1.898, 4.997, 19.54], [9.406, 0.931, 16.707], [10.377, 1.245, 19.076], [1.1, 7.061, 17.105], [8.272, 1.215, 24.501], [1.724, 9.96, 24.127], [10.398, 8.286, 18.925], [4.01, 1.243, 20.843], [6.545, 2.965, 18.789], [9.638, 1.212, 23.026], [5.83, 1.212, 24.555], [6.974, 6.462, 24.129], [7.955, 3.055, 20.498], [3.023, 8.212, 24.5], [2.986, 6.567, 20.453], [3.022, 1.213, 24.495], [8.887, 9.964, 18.79], [8.269, 4.713, 24.498], [4.388, 4.713, 23.026], [9.348, 4.597, 20.973], [8.273, 8.212, 24.502], [8.222, 9.963, 22.544], [7.679, 3.883, 17.374], [5.502, 2.962, 22.741], [2.973, 6.462, 22.543], [5.831, 8.214, 24.552], [6.55, 8.439, 17.386], [0.249, 9.961, 22.74], [6.308, 0.684, 17.364], [4.39, 1.212, 23.024], [6.976, 9.962, 24.131], [5.502, 6.464, 22.738], [10.301, 6.203, 12.198], [7.412, 2.46, 15.662], [1.636, 8.013, 20.031], [2.777, 1.411, 16.051], [7.922, 9.814, 16.907], [4.325, 6.515, 12.343], [9.774, 6.442, 19.016], [7.409, 5.455, 18.527], [1.982, 2.0, 14.386], [3.923, 7.812, 13.729], [0.199, 7.611, 15.554], [10.206, 8.765, 11.966], [4.38, 6.475, 18.938], [9.447, 3.617, 16.363], [9.438, 8.384, 16.832], [0.938, 4.619, 17.897], [6.939, 2.63, 12.168], [1.768, 7.584, 13.236], [9.005, 2.863, 18.766], [7.372, 10.142, 14.985], [1.238, 2.788, 18.582], [4.134, 4.7, 15.681], [7.346, 8.652, 12.832], [5.882, 1.004, 15.418]]}, "structure_after_r2SCAN": {"cell_angstrom": [10.5, 10.5, 30.0], "elements": "Si O Si O Si O Si Si O O O Si O Si O O O Si O O O O Si O Si O O O O Si O O O O O O Si Si Si Si Si O O O O O Si O O O O O O O O O Si O O O Si Si O O O Si O Si O O Si Si O O Hf Hf O O Hf O Hf O O O O Hf Hf O Hf O Hf O O Hf O O O O O Hf O Hf O O O O Hf O O O O Hf O O Hf O O Hf Hf O O Hf O Hf Hf O Hf O O O Hf O O O Hf O O O O O O Hf Hf O O O O Te Sn O O O O Te Te O O O O Te O O O O O Sn Sn Sn", "tags": "010100001111110111111101100110010010111010000111100000100001010011010010121221122121122112221112211121211111221211112211122212121221221222121222111111111111111111111111", "positions_angstrom": [[3.743, 9.258, 7.542], [4.523, 3.97, 11.073], [0.996, 9.025, 6.7], [5.688, 7.636, 13.788], [5.669, 6.847, 7.708], [3.729, 0.395, 7.755], [1.188, 6.043, 6.381], [9.689, 3.949, 6.149], [6.388, 1.076, 20.41], [1.409, 7.383, 10.431], [9.424, 1.83, 14.015], [8.748, 1.417, 9.603], [7.667, 7.415, 11.295], [1.347, 3.641, 11.048], [6.398, 7.084, 9.133], [10.008, 5.689, 14.733], [4.108, 4.11, 13.645], [8.709, 1.933, 15.448], [0.374, 4.403, 10.036], [6.716, 10.239, 11.911], [8.35, 4.488, 12.817], [2.424, 2.65, 10.309], [3.985, 4.706, 6.502], [5.024, 1.167, 13.4], [0.387, 1.764, 13.343], [5.349, 4.508, 5.576], [6.988, 3.467, 7.41], [8.717, 2.828, 10.422], [0.533, 0.283, 12.772], [10.188, 5.199, 8.815], [9.614, 4.097, 7.777], [9.292, 0.323, 10.69], [8.946, 6.193, 9.1], [3.477, 3.138, 6.741], [0.477, 2.816, 12.143], [4.702, 2.614, 8.822], [3.754, 4.796, 12.228], [9.135, 5.846, 13.279], [4.067, 2.615, 10.298], [4.295, 1.884, 7.438], [7.763, 3.684, 11.457], [2.595, 9.152, 6.392], [4.532, 5.652, 7.752], [8.241, 4.316, 5.444], [0.747, 9.041, 8.311], [2.17, 4.718, 11.917], [0.664, 7.351, 11.884], [2.049, 4.189, 16.484], [8.47, 7.281, 13.791], [8.18, 1.117, 6.406], [0.695, 7.567, 6.034], [9.844, 1.242, 8.415], [0.072, 10.287, 6.212], [0.232, 5.026, 5.563], [1.437, 9.989, 10.523], [2.716, 5.594, 5.977], [6.854, 4.629, 6.258], [5.634, 1.477, 6.625], [7.288, 1.22, 8.817], [4.7, 1.277, 10.946], [9.772, 1.103, 6.764], [5.886, 1.136, 12.05], [5.046, 8.304, 7.205], [3.22, 8.6, 8.935], [7.181, 4.909, 10.566], [7.574, 6.417, 10.042], [6.85, 6.189, 6.768], [1.729, 8.716, 9.551], [0.929, 5.877, 7.992], [10.278, 2.436, 5.965], [0.064, 10.11, 11.385], [7.044, 1.832, 7.32], [3.474, 6.495, 15.092], [2.486, 2.667, 22.234], [4.965, 0.948, 18.942], [1.237, 6.159, 23.82], [5.34, 4.413, 24.244], [6.249, 4.398, 20.468], [2.175, 9.704, 19.917], [0.09, 4.41, 24.247], [1.237, 2.661, 23.82], [3.457, 9.798, 18.41], [7.735, 2.66, 22.235], [5.632, 9.649, 19.456], [3.593, -0.219, 15.305], [9.149, 7.909, 22.716], [6.487, 2.661, 23.821], [6.487, 7.51, 19.867], [2.249, 2.646, 20.057], [0.093, 7.91, 24.241], [3.899, 7.913, 22.716], [5.014, 9.663, 22.431], [3.544, 4.412, 20.592], [4.944, 4.378, 18.924], [3.958, 2.277, 15.808], [0.092, 0.912, 24.243], [7.734, 6.164, 22.234], [8.908, 0.844, 20.519], [1.055, 1.001, 20.171], [4.976, 8.02, 18.586], [2.533, 4.415, 24.193], [7.834, 5.969, 20.027], [-0.237, 6.158, 22.431], [3.651, 2.684, 18.663], [3.617, 8.001, 20.538], [0.602, 9.799, 18.436], [7.411, 9.585, 20.247], [8.94, 8.023, 20.523], [-0.235, 2.662, 22.43], [2.484, 9.66, 22.233], [5.277, 4.422, 16.723], [9.15, 4.409, 22.717], [1.432, 4.72, 19.27], [9.051, 0.67, 16.44], [9.943, 0.967, 18.767], [0.771, 6.907, 16.998], [7.784, 0.915, 24.192], [1.236, 9.66, 23.818], [10.004, 7.987, 18.648], [3.55, 0.939, 20.532], [6.117, 2.678, 18.483], [9.15, 0.912, 22.717], [5.342, 0.911, 24.246], [6.486, 6.162, 23.819], [7.507, 2.76, 20.191], [2.534, 7.911, 24.191], [2.55, 6.291, 20.151], [2.534, 0.913, 24.186], [8.465, 9.676, 18.501], [7.781, 4.412, 24.189], [3.899, 4.413, 22.717], [8.893, 4.294, 20.666], [7.785, 7.912, 24.193], [7.734, 9.663, 22.235], [7.286, 3.63, 17.1], [5.013, 2.662, 22.432], [2.484, 6.162, 22.234], [5.342, 7.914, 24.243], [6.168, 8.143, 17.078], [-0.239, 9.66, 22.431], [5.961, 0.362, 17.091], [3.902, 0.911, 22.715], [6.488, 9.662, 23.822], [5.013, 6.164, 22.429], [10.175, 6.082, 12.066], [7.058, 2.191, 15.416], [1.195, 7.743, 19.789], [2.472, 1.123, 15.933], [7.556, 9.501, 16.634], [4.1, 6.382, 12.196], [9.355, 6.154, 18.733], [7.011, 5.16, 18.287], [1.605, 1.953, 14.425], [3.773, 7.637, 13.61], [-0.017, 7.464, 15.386], [10.121, 8.626, 11.836], [3.954, 6.183, 18.641], [9.068, 3.386, 16.094], [9.087, 8.108, 16.564], [0.521, 4.375, 17.606], [6.796, 2.502, 12.002], [1.636, 7.426, 13.154], [8.578, 2.566, 18.465], [7.069, 9.876, 14.703], [0.803, 2.532, 18.239], [3.762, 4.512, 15.51], [7.159, 8.546, 12.871], [5.526, 0.785, 15.193]]}, "run_times": ["melt and quench of 2 cells with the learned potential PET-MAD, 64 runs (168 atoms): 2,907 to 5,144 s each on 4 vCPUs (AMD EPYC).", "r²SCAN relaxation, 128 runs (168 atoms): 144 to 926 s each on 16 vCPUs (AMD EPYC, Intel Xeon).", "HSE06 single point, 4 runs (168 atoms): 432 to 620 s each on 16 vCPUs (AMD EPYC)."]}